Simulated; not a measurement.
{"series": "Loss of L from Mg(acac)2L as a neutral molecule, in the gas", "what_changes": "the ligand L", "about": "These values are gathered from the members' own records, and the series may have further members that aren't given here. A pair of members is compared in the methods that have both. The methods disagree on it if two put it in opposite orders, each by more than any stated margin, and it's otherwise too close to tell if one is within that margin. Signs are counted likewise. A percentage is null where the mean size is within the margin. Agreement between methods doesn't show that they're right.", "quantities": [{"quantity": "the reaction's enthalpy at 298 K, in kJ/mol", "methods_and_checks": ["Single points, in Gaussian bases, on PBE0-D3(BJ) structures, with shared vibrational and spin–orbit terms. CCSD(T) is in a triple-zeta basis, with MP2's correction to quadruple zeta. A member may never have been made. The check that follows covers only the members that are marked as within it. On 25 measured binding enthalpies of neutral ligands (mostly CO on transition metals, and amines and ethers on group 13), ωB97M-V is off by a mean of 13 kJ/mol (12%), and misses the marks that were set beforehand."], "members": [{"member": "Mg(acac)2(C2H4) (L = C2H4, ethylene)", "note": "In the lowest form found, C2H4 is only loosely held, over 1.3 times the sum of the covalent radii from the centre.", "ωB97M-V": 13.4, "PBE0-D3(BJ)": 12.9, "r²SCAN-D4": 13.0, "ωB97M(2)": 12.0, "CCSD(T)": 13.1}, {"member": "Mg(acac)2(CO) (L = CO, carbonyl)", "note": "In the lowest form found, CO is only loosely held, over 1.3 times the sum of the covalent radii from the centre.", "ωB97M-V": 9.4, "PBE0-D3(BJ)": 9.4, "r²SCAN-D4": 8.4, "ωB97M(2)": 8.5, "CCSD(T)": 8.8}, {"member": "Mg(acac)2(PH3) (L = PH3, phosphine)", "note": "In the lowest form found, PH3 is only loosely held, over 1.3 times the sum of the covalent radii from the centre.", "ωB97M-V": 11.3, "PBE0-D3(BJ)": 11.4, "r²SCAN-D4": 10.0, "ωB97M(2)": 10.1, "CCSD(T)": 10.4}, {"member": "Mg(acac)2(PMe3) (L = PMe3, trimethylphosphine)", "ωB97M-V": 36.2, "PBE0-D3(BJ)": 41.4, "r²SCAN-D4": 39.2, "ωB97M(2)": 36.9, "CCSD(T)": 36.4}, {"member": "Mg(acac)2(AsH3) (L = AsH3, arsine)", "note": "In the lowest form found, AsH3 is only loosely held, over 1.3 times the sum of the covalent radii from the centre.", "ωB97M-V": 11.8, "PBE0-D3(BJ)": 12.5, "r²SCAN-D4": 10.3, "ωB97M(2)": 10.8, "CCSD(T)": 12.3}, {"member": "Mg(acac)2(NH3) (L = NH3, ammine)", "ωB97M-V": 50.8, "PBE0-D3(BJ)": 49.7, "r²SCAN-D4": 52.8, "ωB97M(2)": 51.7, "CCSD(T)": 50.6}, {"member": "Mg(acac)2(NH2Me) (L = NH2Me, methylamine)", "ωB97M-V": 61.8, "PBE0-D3(BJ)": 59.7, "r²SCAN-D4": 62.8, "ωB97M(2)": 62.9, "CCSD(T)": 62.8}, {"member": "Mg(acac)2(NHMe2) (L = NHMe2, dimethylamine)", "ωB97M-V": 66.9, "PBE0-D3(BJ)": 64.2, "r²SCAN-D4": 66.6, "ωB97M(2)": 68.4, "CCSD(T)": 68.8}, {"member": "Mg(acac)2(NMe3) (L = NMe3, trimethylamine)", "ωB97M-V": 67.5, "PBE0-D3(BJ)": 61.2, "r²SCAN-D4": 64.3, "ωB97M(2)": 68.5, "CCSD(T)": 69.7}, {"member": "Mg(acac)2(py) (L = py, pyridine)", "ωB97M-V": 62.2, "PBE0-D3(BJ)": 60.3, "r²SCAN-D4": 62.7, "ωB97M(2)": 64.4}, {"member": "Mg(acac)2(NCMe) (L = NCMe, acetonitrile)", "ωB97M-V": 27.4, "PBE0-D3(BJ)": 26.1, "r²SCAN-D4": 29.9, "ωB97M(2)": 28.8, "CCSD(T)": 28.2}, {"member": "Mg(acac)2(OH2) (L = OH2, aqua)", "ωB97M-V": 41.2, "PBE0-D3(BJ)": 38.1, "r²SCAN-D4": 43.9, "ωB97M(2)": 41.1, "CCSD(T)": 40.5}, {"member": "Mg(acac)2(OMe2) (L = OMe2, dimethyl ether)", "ωB97M-V": 45.2, "PBE0-D3(BJ)": 40.3, "r²SCAN-D4": 44.3, "ωB97M(2)": 46.1, "CCSD(T)": 47.3}, {"member": "Mg(acac)2(thf) (L = thf, tetrahydrofuran)", "ωB97M-V": 56.8, "PBE0-D3(BJ)": 50.3, "r²SCAN-D4": 54.5, "ωB97M(2)": 57.0}, {"member": "Mg(acac)2(SMe2) (L = SMe2, dimethyl sulfide)", "ωB97M-V": 35.6, "PBE0-D3(BJ)": 35.4, "r²SCAN-D4": 36.4, "ωB97M(2)": 35.4, "CCSD(T)": 35.5}], "agreement": {"margin": 4.0, "all methods": {"on_each_member's_sign": {"agree": 15, "disagree": 0}, "on_each_pair's_order": {"agree": 86, "disagree": 0, "too_close_to_tell": 19}}, "PBE0-D3(BJ) against ωB97M-V": {"on_each_member's_sign": {"agree": 15, "disagree": 0}, "on_each_pair's_order": {"agree": 88, "disagree": 0, "too_close_to_tell": 17}, "mean_difference": -1.64, "mean_absolute_difference_as_percent_of_the_mean_size": 6.1, "mean_absolute_difference_in_changes_between_members_as_percent_of_their_mean_size": 13.2}, "r²SCAN-D4 against ωB97M-V": {"on_each_member's_sign": {"agree": 15, "disagree": 0}, "on_each_pair's_order": {"agree": 90, "disagree": 0, "too_close_to_tell": 15}, "mean_difference": 0.107, "mean_absolute_difference_as_percent_of_the_mean_size": 3.9, "mean_absolute_difference_in_changes_between_members_as_percent_of_their_mean_size": 8.9}, "ωB97M(2) against ωB97M-V": {"on_each_member's_sign": {"agree": 15, "disagree": 0}, "on_each_pair's_order": {"agree": 94, "disagree": 0, "too_close_to_tell": 11}, "mean_difference": 0.34, "mean_absolute_difference_as_percent_of_the_mean_size": 2.5, "mean_absolute_difference_in_changes_between_members_as_percent_of_their_mean_size": 5.2}, "CCSD(T) against ωB97M-V": {"on_each_member's_sign": {"agree": 13, "disagree": 0}, "on_each_pair's_order": {"agree": 68, "disagree": 0, "too_close_to_tell": 10}, "mean_difference": 0.454, "mean_absolute_difference_as_percent_of_the_mean_size": 2.4, "mean_absolute_difference_in_changes_between_members_as_percent_of_their_mean_size": 5.0}}}, {"quantity": "the length of the bond that breaks, in Å", "methods_and_checks": ["Relaxed in PBE0-D3(BJ), in the DFT code. On 33 measured gas-phase bond lengths, PBE0-D3(BJ) is off by a mean of 0.009 Å (0.5%), and passes the marks that were set beforehand."], "members": [{"member": "Mg(acac)2(PMe3) (L = PMe3, trimethylphosphine)", "PBE0-D3(BJ)": 2.681}, {"member": "Mg(acac)2(NH3) (L = NH3, ammine)", "PBE0-D3(BJ)": 2.188}, {"member": "Mg(acac)2(NH2Me) (L = NH2Me, methylamine)", "PBE0-D3(BJ)": 2.185}, {"member": "Mg(acac)2(NHMe2) (L = NHMe2, dimethylamine)", "PBE0-D3(BJ)": 2.186}, {"member": "Mg(acac)2(NMe3) (L = NMe3, trimethylamine)", "PBE0-D3(BJ)": 2.207}, {"member": "Mg(acac)2(py) (L = py, pyridine)", "PBE0-D3(BJ)": 2.2}, {"member": "Mg(acac)2(NCMe) (L = NCMe, acetonitrile)", "PBE0-D3(BJ)": 2.198}, {"member": "Mg(acac)2(OH2) (L = OH2, aqua)", "PBE0-D3(BJ)": 2.122}, {"member": "Mg(acac)2(OMe2) (L = OMe2, dimethyl ether)", "PBE0-D3(BJ)": 2.124}, {"member": "Mg(acac)2(thf) (L = thf, tetrahydrofuran)", "PBE0-D3(BJ)": 2.113}, {"member": "Mg(acac)2(SMe2) (L = SMe2, dimethyl sulfide)", "PBE0-D3(BJ)": 2.684}]}]}